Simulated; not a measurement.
{"formula": "ScHfRh", "space_group": "P4/nmm", "property": "electric field gradients and quadrupole couplings", "method": {"name": "r²SCAN", "program": "dft", "known_error": "In our tests on 74 crystals, none a known magnet or with a U, 83 quadrupole couplings lay typically 10% from the measured ones, but small ones can be far off, and in four salts with nearly degenerate d orbitals Fe's Mössbauer splittings were mostly 1.6 to 3 times too large."}, "notes": ["The gradients are for atoms at rest. Vzz is the tensor's principal value of largest size. A coupling is the size of eQVzz/h, for the isotope's tabulated quadrupole moment Q (Stone, IAEA, INDC(NDS)-0833, 2021).", "Spin–orbit coupling is left out, which can move the gradients at and beside Hf. In our tests it moved some heavy elements' by next to nothing, and Bi's in Bi₂Se₃ by over half.", "The gradients are those of the magnetic state, whose order, uneven filling of the orbitals or slight distortion can give a site a gradient or an asymmetry that the structure's symmetry forbids. Where it makes a site's atoms differ, the largest is given. An NQR line leaves out the hyperfine field of that order, which would split it.", "The remaining notes are on the crystal's structure and ground state.", "r²SCAN can give a metal moments that are too large, or that the real one lacks, and can choose the wrong order."], "caution": "Some of these results are doubtful; see the notes after them.", "structure": {"origin_choice": 2, "cell": {"a": 3.251, "c": 10.724}, "sites": [["Sc", "2c", 0.25, 0.25, 0.1053], ["Hf", "2c", 0.25, 0.25, 0.4053], ["Rh", "2c", 0.25, 0.25, 0.7456]], "relaxed_in": "r²SCAN", "starting_structure": "a calculated one from the Alexandria database"}, "values": {"sites": {"Sc": {"Vzz_1e21_V_per_m2": 1.24, "asymmetry": 0.0, "Vzz_axis": "along c", "isotope": "45Sc", "quadrupole_coupling_size_MHz": 6.59, "highest_NQR_line_MHz": 1.41}, "Hf": {"Vzz_1e21_V_per_m2": 7.99, "asymmetry": 0.0, "isotope": "177Hf", "quadrupole_coupling_size_MHz": 651, "highest_NQR_line_MHz": 140}, "Rh": {"Vzz_1e21_V_per_m2": -0.73, "asymmetry": 0.0}}}, "ground_state": {"method": "r²SCAN", "program": "dft", "energy_above_hull_meV_per_atom": 61, "magnetic_order": "ferromagnetic"}, "notes_on_the_results": {"notes": ["At Hf and Rh, a coarser mesh of k-points may change the gradient by up to a quarter, or by 0.04 × 10²¹ V/m² where it is small."]}, "run_times": {"this_property": ["r²SCAN single point with electric field gradients, 2 runs (6 atoms, spin-polarised): 31 s (1,568 k-points) and 41 s (3,380 k-points) on 16 vCPUs (AMD EPYC)."]}}